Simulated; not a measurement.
{"formula": "Rb3TlNp2Se6", "space_group": "C2/m", "property": "Bader charges", "method": {"name": "r²SCAN+rVV10, with Bader's analysis of the density", "program": "our DFT code", "known_error": "In our tests on over 100 crystals, our DFT code's and VASP's mean charges of an element differed by 0.01 e in the median, and by about 0.3 e at most, in perchlorates, where our DFT code's match a calculation with all the electrons."}, "notes": ["Sites are numbered by element in the order of the structure's list, and are given only where an element's atoms differ by 0.05 e or more.", "A Bader charge is not an oxidation state: in a salt it's usually smaller, and in an alloy it also counts how the atoms share the space.", "Our own script averages the atoms' charges, and gives any maximum of the density on a bond between two like atoms of a non-metal or metalloid to those atoms.", "The values leave out spin–orbit coupling.", "The remaining notes are on the crystal's structure and ground state.", "A partly filled 5f shell has several states in r²SCAN, and a calculation can end in one that is up to 0.1 eV per atom above the lowest, with another gap and another ranking of the magnetic orders.", "The ground state's moments on neptunium are the spins alone, without the orbital moments that spin–orbit coupling brings. The real moments on neptunium, and their order, may be quite different, or they may vanish.", "r²SCAN puts the filled 5f levels of neptunium too high and the empty ones too low, so the real gap may be much wider than r²SCAN's.", "With spin–orbit coupling a gap in r²SCAN+rVV10 is usually too narrow, so it needn't be nearer the real one than the gap without.", "r²SCAN+rVV10 can choose the wrong magnetic order, or give one to a crystal that really has none."], "values": {"mean_charges_e": {"Rb": 0.79, "Tl": 0.5, "Np": 1.9, "Se": -1.12}, "charges_of_unlike_sites_e": {"Se1": -1.15, "Se2": -1.15, "Se3": -1.05}, "mean_basin_volumes_Å3": {"Rb": 29.0, "Tl": 31.5, "Np": 21.0, "Se": 37.8}}, "structure": {"cell": {"a": 19.808, "b": 4.304, "c": 9.43, "beta": 105.35}, "sites": [["Rb", "2a", 0, 0, 0], ["Rb", "4i", 0.3491, 0, 0.6604], ["Tl", "2c", 0, 0, 0.5], ["Np", "4i", 0.33, 0, 0.1649], ["Se", "4i", 0.174, 0, 0.6384], ["Se", "4i", 0.1787, 0, 0.052], ["Se", "4i", 0.4702, 0, 0.2409]], "relaxed_in": "r²SCAN+rVV10", "starting_structure": "a calculated one from the Alexandria database"}, "ground_state": {"method": "r²SCAN+rVV10", "program": "our DFT code", "energy_above_hull_meV_per_atom": 16, "magnetic_order": "antiferromagnetic"}, "run_times": {"this_property": ["Our DFT code, r²SCAN+rVV10 single point with Bader charges (12 atoms, 120 k-points, spin-polarised): 3.9 min on 16 vCPUs (Intel Xeon)."]}}